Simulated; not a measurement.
{"formula": "Ba2Ga3Al4Ge", "space_group": "P-4m2", "property": "optical response and colour of a metal", "method": {"name": "r²SCAN", "program": "dft", "known_error": "In our tests on 21 metals, its reflectance near 633 nm missed the measured one by 4 percentage points in the median, but by 19 to 28 in copper, TiN and AuAl₂, and in an earlier test by 38 in VN."}, "notes": ["The spectrum is that of independent particles, without local fields or spin–orbit coupling. The free electrons' damping isn't calculated, but taken as 0.1 eV. The transitions between bands are smeared by 0.1 eV, and their lifetimes, which would smooth peaks and dips, are left out.", "A reflectance is a flat surface's at normal incidence, and the colour is that of its mirror reflection in daylight. They and ε are means over polarisations. The film is free-standing and has that mean ε, and the sunlight is AM1.5G. The sphere is far smaller than the wavelength, and a value for a range is a mean over photon energy.", "The lowest plasmon is taken as the first energy at which ε₁ rises through zero with an ε₂ under 2, or under 5 if that zero is sharp. The strongest peak of energy loss can lie far higher. Over 8 eV ε₁ often grazes zero, so the plasmon can be many eV wide, and another zero could have counted. Its energy hasn't been tested against measurement."], "structure": {"cell": {"a": 4.598, "c": 10.766}, "sites": [["Ba", "2g", 0, 0.5, 0.2469], ["Ga", "1a", 0, 0, 0], ["Ga", "2g", 0, 0.5, 0.6311], ["Al", "1c", 0.5, 0.5, 0.5], ["Al", "1d", 0, 0, 0.5], ["Al", "2g", 0, 0.5, 0.8763], ["Ge", "1b", 0.5, 0.5, 0]], "relaxed_in": "r²SCAN", "starting_structure": "a calculated one from the Alexandria database"}, "values": {"unscreened_plasma_energy_of_free_electrons_eV": 4.6, "least_unscreened_plasma_energy_over_polarisations_eV": 1.74, "polarisation_of_plasmon_and_onset": "across c", "lowest_plasmon_eV": 12.12, "interband_onset_eV": null, "reflectance_percent": {"450 nm": 62, "550 nm": 60, "633 nm": 57, "650 nm": 56}, "permittivity_at_633_nm": {"ε1": 5.3, "ε2": 28}, "interband_ε2": {"0.5 eV": 34, "0.75 eV": 22, "1 eV": 22, "1.25 eV": 19, "1.5 eV": 22, "2 eV": 28, "3 eV": 18, "5 eV": 5.4}, "colour_CIELAB": {"L*": 81, "a*": -1, "b*": -2, "C*": 2}, "sunlight_absorbed_by_an_opaque_piece_percent": 40, "daylight_through_a_10_nm_film_percent": 15, "width_of_hyperbolic_range_eV": 0.16, "absorption_of_a_small_sphere_in_water_um2_per_um3": {"400 to 700 nm": 11, "700 to 1350 nm": 4.7}, "mean_interband_ε2_from_800_to_2500_nm": 23}, "ground_state": {"method": "r²SCAN", "program": "dft", "energy_above_hull_meV_per_atom": 38, "magnetic_order": "none"}, "notes_on_the_results": {"notes": ["The free electrons' plasma energy is 4.60 eV (5.5 across c and 1.7 along c). The plasmon is given for light polarised across c, where the crystal conducts best. That polarisation's ε₁ first rises through zero at 1.49 eV, but with an ε₂ of 20 that is too damped to count as a plasmon. The lowest zero that is sharp, or has little loss, is the plasmon at 12.12 eV.", "Up to 8 eV, the mean ε₂ of the transitions between bands has a local peak of 29 at 2.1 eV. For light polarised across c, the ε₂ of the transitions between bands is already over 1 at 0.3 eV, the lowest energy that is looked at, so no onset is given. A clear window, in which it stays under 1 just above the plasmon, is looked for only where the plasmon lies under 5 eV.", "The absorption of a small sphere of it in water has no strong, clear peak between 0.5 and 5 eV, but rises to 81 μm² per μm³ by 5 eV. The sphere's plasmon needs ε₁ near −3.5 and a small ε₂.", "From 0.65 eV to 0.81 eV the crystal is hyperbolic: ε₁ is negative for one polarisation and positive for another, and in both larger in size than ε₂. The loss matters least at 0.73 eV, where ε is −45 + 35i across c and 18 + 14i along c. Its lower end is set by the positive ε₁, and just beyond it ε is 16 + 16i along c. Its upper end is set by the negative ε₁, and just beyond it ε is −32 + 32i across c."]}, "run_times": {"this_property": ["r²SCAN single point with independent-particle optics (10 atoms, 256 k-points, 128-point k-mesh for the optics, 119 bands, k·p interpolation between the k-points): 86 s on 4 vCPUs (AMD EPYC)."]}}